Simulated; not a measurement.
{"formula": "Ba3Ta2S8", "space_group": "P2/m", "property": "effective masses", "method": {"name": "r²SCAN+rVV10 without spin–orbit coupling or phonons, as the bare bands' conductivity masses, averaged over each edge's carriers at 300 K", "program": "The DFT code and BoltzTraP2 26.3.1", "known_error": "In our tests against HSE06 with spin–orbit coupling, r²SCAN's mean masses were 8% off for the electrons of 12 semiconductors and 13% off for the holes of nine, which were mostly too light."}, "notes": ["A carrier's mass is the harmonic mean over directions.", "The distance to the next band is the least at one k-point, among the states within 0.1 eV of the edge.", "Spin–orbit coupling on its heavy atoms can change the masses markedly.", "Coordinates of k are in the reciprocal axes of the conventional cell."], "caution": "The crystal's structure or ground state is in some doubt; see the notes after the results.", "structure": {"cell": {"a": 11.969, "b": 6.859, "c": 12.598, "beta": 108.95}, "sites": [["Ba", "1a", 0, 0, 0], ["Ba", "2m", 0.0949, 0, 0.365], ["Ba", "2m", 0.4555, 0, 0.3095], ["Ba", "2n", 0.2205, 0.5, 0.6564], ["Ba", "2n", 0.3171, 0.5, 0.0363], ["Ta", "1d", 0.5, 0, 0], ["Ta", "1h", 0.5, 0.5, 0.5], ["Ta", "2m", 0.2292, 0, 0.8276], ["Ta", "2n", 0.2329, 0.5, 0.3235], ["S", "2m", 0.1757, 0, 0.6315], ["S", "2m", 0.3208, 0, 0.0461], ["S", "2n", 0.0764, 0.5, 0.3952], ["S", "2n", 0.4441, 0.5, 0.2991], ["S", "4o", 0.1148, 0.257, 0.8465], ["S", "4o", 0.1871, 0.2479, 0.1977], ["S", "4o", 0.3469, 0.254, 0.4845], ["S", "4o", 0.4086, 0.2421, 0.8541]], "relaxed_in": "r²SCAN+rVV10", "starting_structure": "a measured one from the Crystallography Open Database"}, "values": {"electron_mass_mₑ": 0.53, "electron_masses_by_direction_mₑ": {"along b": 0.4, "at 7° from [101]": 0.5, "at 10° from [10−1]": 0.83}, "electron_density_of_states_mass_mₑ": 0.51, "effective_density_of_conduction_states_at_300_K_per_cm3": 9.2e+18, "conduction_bottom_at": "Γ", "distance_to_the_next_conduction_band_eV": 0.31, "hole_mass_mₑ": 1.0, "hole_masses_by_direction_mₑ": {"along b": 0.6, "at 7° from a": 1.1, "at 7° from the normal to the ab plane": 2.5}, "hole_density_of_states_mass_mₑ": 1.0, "effective_density_of_valence_states_at_300_K_per_cm3": 2.7e+19, "valence_top_at": "zone-boundary point k = (0.5, 0, −0.5)", "distance_to_the_next_valence_band_eV": 0.06}, "ground_state": {"method": "r²SCAN+rVV10", "program": "dft", "energy_above_hull_meV_per_atom": 0, "magnetic_order": "none"}, "notes_on_the_results": {"notes": ["The remaining notes are on the crystal's structure and ground state.", "At its size, the gap in r²SCAN+rVV10 is typically 20 to 40% too narrow, by our tests, and can be under half the real one."]}, "run_times": {"this_property": ["r²SCAN+rVV10 single point with band energies, 6 runs (39 atoms, 32 k-points): from 30 s (bands at 20 k-points) to 2.1 min (bands at 320 k-points) on 16 vCPUs (AMD EPYC), summing to 8.6 min.", "BoltzTraP2, band interpolation and Boltzmann transport (39 atoms, 10 bands, 382 irreducible k-points): 8 s on 4 vCPUs (AMD EPYC).", "Together these used 2.3 vCPU-hours."]}}